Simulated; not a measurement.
{"property": "formation energy and charge levels of a defect in a 2D semiconductor or insulator", "host": "monolayer SnSe₂ (1T)", "formula": "SnSe2", "defect": "the atoms of CH on a site of Se", "symbol": "CH_Se", "series": ["Groups on a site of Se, in monolayer SnSe₂, with what is put in changing", "Monolayers with CH on the site of an anion, with the host changing"], "method": "Plane-wave PAW DFT in our DFT code, on a free-standing monolayer that repeats only in its plane, with no symmetry and no vibrations. r²SCAN+rVV10 made 82 rough relaxations in a cell of 36 sites at one k-point, from different sites, remade bonds, random moves and net spins, and from the lowest neutral shapes among 120 relaxations in the learned potential PET-MAD and in another. r²SCAN+rVV10 relaxed the lowest few at each charge in the main cell of 108 sites at Γ, and HSE06, which has no dispersion here, relaxed the lowest few of those, and each charge's shape at the next. r²SCAN+rVV10 also tried HSE06's lowest. rev-vdW-DF2 relaxed only r²SCAN+rVV10's lowest, or failing that HSE06's. Each of these three functionals has its own lattice, which is held. Forces were brought under 0.025 eV/Å. The charges from −2 to +2 were tried. The screened hybrid is a single point on HSE06's structure. It is r²SCAN with a share of exact exchange that follows the sheet's calculated screening, from 10% at short range to 100% at long range. Spin–orbit coupling is only in the values that name it, which are single points with any moment along the normal. Each listed charge's lowest state in the main cell was tested by our DFT code's search for lower electronic states. A charged cell is corrected to a lone defect by our own form of the dielectric-slab correction (after Komsa and others, Phys. Rev. X 4, 031044), with r²SCAN+rVV10's static polarisabilities and the far atoms' potentials.", "lab_check_and_known_error": "This kind missed its lab check for levels, sites and ionisation energies, and passed it for the type of doping. The levels were measured by tunnelling in Mo and W dichalcogenides on substrates, while these sheets are free, and are themselves uncertain by 0.1 to 0.35 eV. With spin–orbit shifts added, HSE06's one-electron levels missed 21 measured depths by 0.30 eV on average (14% of the gap, against a mark of 10%), mostly by being shallower, and ordered 87% of clearly different pairs rightly. Its charge transition levels missed 12 by 0.29 eV (15%), the screened hybrid's by 0.27 (14%), and both ordered only 55% rightly. HSE06 had the measured type of doping in 24 of 26 cases, and the site, shape or spin in 10 of 14, some of them measured on thicker crystals, and two hosts' ionisation energies missed by 3% on average. Before doubtful measurements were set aside those were 25 of 29, 10 of 15 and, for three hosts, 6%. No formation energy was checked against a measurement. In r²SCAN+rVV10, and mostly in Mo and W dichalcogenides, a cell about twice as large moved formation energies and levels by 0.02 eV on average (under 1% of the mean energy or gap), though a shallow carrier's can move by 0.2. In that functional VASP repeated 49 formation energies to 0.02 eV on average (0.7% of their mean size), and 99 levels to under 0.01 eV (0.3% of the gap). In 59 cases from across this kind, a search with three times the starts found an HSE06 state that was over 0.1 eV lower (4% of a typical gap) at 10 of 195 charges, by up to 0.85 eV, though at none in a Mo or W dichalcogenide.", "definitions": "A defect counts as named while its guests stay near their sites and no other atom leaves its own by most of a bond. Other defects of the same atoms, such as swaps, weren't searched in full. Charge transition levels are thermodynamic, between the lowest shapes and spins found at each charge, and include the weakly screened energy of charging a sheet in vacuum. Of the band gaps, only the screened hybrid's and G₀W₀'s have that energy too, so a level just beyond another method's edge (a negative depth) can be inside a free sheet's gap. The screened hybrid's depths can be a few tenths of an eV too large, as its gap is mostly wider than G₀W₀'s and lacks spin–orbit coupling. A substrate or a dielectric would narrow the gap, and make donors and acceptors shallower. A carrier spreads over the cell if its mean weight on the outer half of the atoms is over 60% of that on all. A charge that is only such a carrier isn't counted, and a method that doesn't hold a charge has no value for its levels. A defect that is positive at mid-gap acts as a donor, and one that is negative as an acceptor, while a neutral one may still be a deep trap. There two charges are given where a level lies within 0.1 eV, and a neutral defect's spread carrier counts as given up. The screening length is 2π times the in-plane polarisability. One-electron levels are Kohn–Sham eigenvalues above that method's valence band, aligned by the far atoms with no charge correction. They're among the ten bands on either side of the last filled one, less those that spread over the cell. Without spin or spin–orbit coupling each holds two electrons. HSE06's solid reservoirs have r²SCAN+rVV10's cells, which are scaled to its own minimum unless they hold layers, chains or molecules. In a limit that is rich in one of the host's elements, the monolayer sets the other's, and no further compound is considered. A method in which the monolayer is unstable against its elements has no such limits. Heights count from the bent sheet, and nearest atoms are in Å from the defect's middle, with z along the normal. Moments are Hirshfeld's. A small v is a vacancy.", "notes": ["At the charge -2, r²SCAN+rVV10 didn't hold a further electron at the defect.", "In the screened hybrid the charge +2 isn't listed as stable, since it's the lowest only at Fermi levels where the perfect sheet itself traps carriers, or within 0.05 eV of those."], "host_values": {"lattice_constants_Å": {"HSE06": [3.823], "r²SCAN+rVV10": [3.815], "rev-vdW-DF2": [3.848]}, "bonds_in_HSE06_Å": {"Sn–Se": [2.7]}, "band_gap_eV": {"HSE06": 1.52, "screened hybrid": 2.36, "r²SCAN+rVV10": 1.1, "rev-vdW-DF2": 0.71, "r²SCAN+rVV10 with spin–orbit coupling": 1.08, "G₀W₀ from r²SCAN, on HSE06's structure": 2.19}, "valence_band_from_the_vacuum_eV": {"HSE06": -6.58, "screened hybrid": -7.05, "r²SCAN+rVV10": -6.34, "rev-vdW-DF2": -6.17, "r²SCAN+rVV10 with spin–orbit coupling": -6.29}, "static_screening_length_in_r²SCAN+rVV10_Å": 57.8, "carriers_trapped_by_the_perfect_sheet": {"about": "In the same cells and methods, the sheet with no defect was searched for a pair of holes or of electrons that traps itself, from joined atoms and broken bonds, and in HSE06 for a single carrier, from a few distortions. A positive depth means that they are lower trapped than in the band, and a negative one that the state is metastable. No barrier to trapping was calculated, and none of this was checked against a measurement.", "states": [{"carriers": "two holes", "structure_in_HSE06": "Of the host's atoms, these have drawn together: Se–Se from 3.82 to 2.39 Å. Of the host's atoms, these have drawn apart: Se–Sn from 2.70 to 3.85 Å (×2). The sheet bends by 0.2 Å across the cell.", "transition": "(+2/0)", "above_the_valence_band_eV": {"HSE06": -0.08, "screened hybrid": 0.24, "r²SCAN+rVV10": -0.44}}]}, "formation_energy_eV_per_formula_unit": {"HSE06": -1.22, "r²SCAN+rVV10": -1.11, "rev-vdW-DF2": -0.81}}, "formation_energy_when_neutral_eV": {"from graphite, H₂ gas and solid Se (P3_121)": {"HSE06": 3.45, "r²SCAN+rVV10": 3.21, "rev-vdW-DF2": 2.98}, "on the two limits": "They are lower bounds, since a guest's own compounds with the host's elements may form first, which can raise them by several eV.", "Sn-rich, with C from graphite and H from H₂ gas": {"HSE06": 2.84, "r²SCAN+rVV10": 2.65, "rev-vdW-DF2": 2.57}, "Se-rich, with C from graphite and H from H₂ gas": {"HSE06": 3.45, "r²SCAN+rVV10": 3.21, "rev-vdW-DF2": 2.98}}, "charge_with_the_Fermi_level_at_mid_gap": {"HSE06": "+1 or -1", "screened hybrid": "+1 or -1", "r²SCAN+rVV10": "+1 or -1", "rev-vdW-DF2": "+1 or -1"}, "charges_stable_within_the_gap": {"HSE06": [1, -1], "screened hybrid": [1, -1]}, "charge_transition_levels": [{"transition": "(+2/+1)", "from_the_vacuum_eV": {"HSE06": -6.8, "screened hybrid": -6.87, "r²SCAN+rVV10": -6.82, "rev-vdW-DF2": -6.77, "r²SCAN+rVV10 with spin–orbit coupling": -6.81}, "above_the_valence_band_eV": {"HSE06": -0.22, "screened hybrid": 0.17, "r²SCAN+rVV10": -0.48, "rev-vdW-DF2": -0.59, "r²SCAN+rVV10 with spin–orbit coupling": -0.51}, "below_the_conduction_band_eV": {"HSE06": 1.74, "screened hybrid": 2.19, "r²SCAN+rVV10": 1.58, "rev-vdW-DF2": 1.3, "r²SCAN+rVV10 with spin–orbit coupling": 1.59}, "notes_on_the_results": {"caution": ["In HSE06 and the screened hybrid the perfect sheet's own level for trapped holes is deeper than this one or within 0.2 eV of it, so in this step the defect holds them little better, if at all."]}}, {"transition": "(+1/0)", "from_the_vacuum_eV": {"HSE06": -5.41, "screened hybrid": -5.68, "r²SCAN+rVV10": -5.82, "rev-vdW-DF2": -5.67, "r²SCAN+rVV10 with spin–orbit coupling": -5.82}, "above_the_valence_band_eV": {"HSE06": 1.17, "screened hybrid": 1.37, "r²SCAN+rVV10": 0.52, "rev-vdW-DF2": 0.5, "r²SCAN+rVV10 with spin–orbit coupling": 0.47}, "below_the_conduction_band_eV": {"HSE06": 0.35, "screened hybrid": 0.99, "r²SCAN+rVV10": 0.59, "rev-vdW-DF2": 0.21, "r²SCAN+rVV10 with spin–orbit coupling": 0.6}, "notes_on_the_results": {"caution": ["In HSE06 the charge 0 is never the lowest (negative U)."]}}, {"transition": "(0/-1)", "from_the_vacuum_eV": {"HSE06": -6.08, "screened hybrid": -6.11, "r²SCAN+rVV10": -5.94, "rev-vdW-DF2": -5.83, "r²SCAN+rVV10 with spin–orbit coupling": -5.92}, "above_the_valence_band_eV": {"HSE06": 0.49, "screened hybrid": 0.93, "r²SCAN+rVV10": 0.4, "rev-vdW-DF2": 0.35, "r²SCAN+rVV10 with spin–orbit coupling": 0.37}, "below_the_conduction_band_eV": {"HSE06": 1.03, "screened hybrid": 1.43, "r²SCAN+rVV10": 0.71, "rev-vdW-DF2": 0.37, "r²SCAN+rVV10 with spin–orbit coupling": 0.71}, "notes_on_the_results": {"caution": ["In HSE06 the charge 0 is never the lowest (negative U)."]}}, {"transition": "(+1/-1)", "from_the_vacuum_eV": {"HSE06": -5.75, "screened hybrid": -5.89, "r²SCAN+rVV10": -5.88, "rev-vdW-DF2": -5.75, "r²SCAN+rVV10 with spin–orbit coupling": -5.87}, "above_the_valence_band_eV": {"HSE06": 0.83, "screened hybrid": 1.15, "r²SCAN+rVV10": 0.46, "rev-vdW-DF2": 0.43, "r²SCAN+rVV10 with spin–orbit coupling": 0.42}, "below_the_conduction_band_eV": {"HSE06": 0.69, "screened hybrid": 1.21, "r²SCAN+rVV10": 0.65, "rev-vdW-DF2": 0.29, "r²SCAN+rVV10 with spin–orbit coupling": 0.65}}], "agreement_of_the_methods": "HSE06, r²SCAN+rVV10 and rev-vdW-DF2 agree on the sign of the formation energy from the elements, and span 0.47 eV, or 14% of the largest. HSE06, screened hybrid, r²SCAN+rVV10 and rev-vdW-DF2 agree on its charge at mid-gap, though a level lies close to there. From the vacuum, the 4 functionals' (+2/+1) levels span 0.10 eV, or 7% of HSE06's gap. From the vacuum, the 4 functionals' (+1/0) levels span 0.41 eV, or 27% of HSE06's gap. From the vacuum, the 4 functionals' (0/-1) levels span 0.28 eV, or 18% of HSE06's gap. From the vacuum, the 4 functionals' (+1/-1) levels span 0.14 eV, or 9% of HSE06's gap.", "states": [{"charge": 2, "method": "HSE06", "net_spin_μB": 1, "structure": "One Se lies 0.47 Å outwards and 1.27 Å sideways from a site of Se, with 1 C at 1.91 Å and 1 Sn at 2.79 Å. From it, that site's other neighbours are 2 Sn at 3.21 and 4.31 Å. One C lies 0.30 Å inwards and 1.17 Å sideways from a site of Se, with 1 H at 1.09 Å, 1 Se at 1.91 Å and 2 Sn at 2.19 and 2.31 Å. From it, that site's other neighbours are 1 Sn at 3.98 Å. One H lies 0.51 Å outwards and 0.53 Å sideways from a site of Se, with 1 C at 1.09 Å. Those two sites are 3.82 Å apart, in one plane of atoms. The sheet bends by 0.2 Å across the cell.", "largest_moments_μB": ["Se 0.39", "Se 0.23", "Se 0.06"], "Bader_charges_e": ["Se +0.01", "C -0.85", "H +0.08"], "one_electron_levels_in_the_gap_eV": {"HSE06": ["0.18: up, filled, 86% on Se, 10% on Sn", "1.09: down, empty, 80% on Se, 17% on Sn"], "r²SCAN+rVV10 with spin–orbit coupling": ["0.09: filled", "0.54: empty"]}, "charge_correction_eV": 2.2, "nearest_atoms": ["Se -0.09 0.91 1.92", "C -0.53 -0.78 1.14", "H -0.46 -1.53 1.94", "Sn 0.96 -0.98 -0.45", "Sn -2.59 -0.67 0.12", "Sn -0.94 2.54 -0.19", "Se -2.89 1.57 1.62", "Sn 3.18 2.65 -0.28", "Sn -0.84 -4.44 -0.40", "Se -0.94 0.46 -1.81", "Se 2.88 -1.92 1.34", "Se -2.63 -2.90 -1.47", "Se -4.50 -1.89 1.64", "Se 4.77 1.41 1.44", "Se 1.00 -5.13 1.34", "Se 2.98 4.63 1.50", "Se -0.84 4.63 1.50", "Se -2.62 -5.24 1.47", "Se 2.88 0.34 -1.63", "Se 1.09 3.60 -1.58", "Se 1.05 -3.13 -1.86"]}, {"charge": 1, "method": "HSE06", "net_spin_μB": 0, "structure": "One C lies 0.35 Å inwards and 1.26 Å sideways from a site of Se, with 1 H at 1.09 Å, 1 Se at 1.95 Å and 2 Sn at 2.17 and 2.30 Å. From it, that site's other neighbours are 1 Sn at 4.03 Å. One H lies 0.48 Å outwards and 0.71 Å sideways from a site of Se, with 1 C at 1.09 Å. Of the host's atoms, these have drawn apart: Se–Sn from 2.70 to 3.77 Å. The sheet bends by 0.3 Å across the cell.", "Bader_charges_e": ["C -0.83", "H +0.07"], "one_electron_levels_in_the_gap_eV": {"HSE06": ["0.24: filled, 83% on Se, 10% on Sn, 6% on C"], "r²SCAN+rVV10 with spin–orbit coupling": ["0.19 (×2): filled"]}, "charge_correction_eV": 0.55, "nearest_atoms": ["C -0.05 0.36 1.08", "H 0.05 -0.36 1.89", "Se 0.71 2.04 1.75", "Sn 1.27 0.12 -0.62", "Sn -2.18 0.51 0.22", "Sn -0.47 -3.34 -0.44", "Se -0.62 1.61 -1.83", "Se 3.24 -0.86 1.24", "Sn -0.58 3.60 0.00", "Se -2.57 2.74 1.66", "Se -2.25 -1.77 -1.41", "Se -4.13 -0.79 1.69", "Se 1.36 -4.04 1.29", "Se -2.24 -4.16 1.47", "Se 1.42 -2.09 -1.96"], "next_states_found": [{"higher_by_eV": {"HSE06": 1.31}, "net_spin_μB": 2, "structure": "One C lies 0.67 Å inwards from a site of Se, with 1 H at 1.10 Å and 3 Sn at 2.33 Å. One H lies 0.43 Å outwards from a site of Se, with 1 C at 1.10 Å."}]}, {"charge": 0, "method": "HSE06", "net_spin_μB": 1, "structure": "One C lies 0.68 Å inwards and 0.06 Å sideways from a site of Se, with 1 H at 1.10 Å and 3 Sn at 2.22, 2.26 and 2.35 Å. One H lies 0.42 Å outwards and 0.05 Å sideways from a site of Se, with 1 C at 1.10 Å.", "largest_moments_μB": ["C 0.31", "Se 0.17", "Se 0.05", "Se 0.05"], "Bader_charges_e": ["C -0.94", "H +0.06"], "one_electron_levels_in_the_gap_eV": {"HSE06": ["0.53: down, empty, 64% on Se, 21% on C, 12% on Sn"], "r²SCAN+rVV10 with spin–orbit coupling": ["0.05 (×2): filled", "0.15: empty"]}, "nearest_atoms": ["C -0.01 0.01 0.78", "H 0.01 -0.01 1.88", "Sn -1.75 1.09 -0.07", "Sn 0.08 -2.05 -0.13", "Sn 1.84 1.05 -0.22", "Se -1.92 -1.10 -1.71", "Se 0.03 2.31 -1.76", "Se 2.03 -1.13 -1.79", "Se -1.81 -3.21 1.51", "Se 1.90 3.23 1.45", "Se 3.76 0.01 1.43", "Se -3.71 0.02 1.53", "Se 1.95 -3.21 1.47", "Se -1.81 3.31 1.50"], "next_states_found": [{"higher_by_eV": {"HSE06": 0.02}, "net_spin_μB": 1, "structure": "One C lies 0.40 Å inwards and 1.32 Å sideways from a site of Se, with 1 H at 1.09 Å, 1 Se at 1.95 Å and 2 Sn at 2.16 and 2.31 Å. From it, that site's other neighbours are 1 Sn at 4.05 Å. One H lies 0.43 Å outwards and 0.78 Å sideways from a site of Se, with 1 C at 1.09 Å. Of the host's atoms, these have drawn apart: Se–Sn from 2.70 to 3.44 Å. The sheet bends by 0.3 Å across the cell."}]}, {"charge": -1, "method": "HSE06", "net_spin_μB": 0, "structure": "One C lies 0.68 Å inwards from a site of Se, with 1 H at 1.09 Å and 3 Sn at 2.21 Å. One H lies 0.42 Å outwards from a site of Se, with 1 C at 1.09 Å.", "Bader_charges_e": ["C -1.05", "H +0.05"], "one_electron_levels_in_the_gap_eV": {"HSE06": ["0.11 (×2): filled, 83% on Se, 9% on Sn, 7% on C"], "r²SCAN+rVV10 with spin–orbit coupling": ["0.11 (×4): filled"]}, "charge_correction_eV": 0.55, "nearest_atoms": ["C 0.00 0.00 0.80", "H 0.00 0.00 1.89", "Sn 1.75 1.01 -0.09", "Sn 0.00 -2.03 -0.09", "Sn -1.76 1.01 -0.09", "Se -1.99 -1.15 -1.75", "Se -0.01 2.30 -1.75", "Se 1.99 -1.15 -1.76", "Se -1.87 3.27 1.49", "Se 1.90 -3.25 1.49", "Se 3.76 -0.03 1.49", "Se 1.86 3.27 1.49", "Se -1.90 -3.25 1.49", "Se -3.77 -0.02 1.49"]}], "lowest_neutral_shapes_of_the_search": [{"method": "r²SCAN+rVV10, roughly, in the small cell", "above_the_lowest_eV": 0.0, "net_spin_μB": 1, "structure": "One C lies 0.69 Å inwards from a site of Se, with 1 H at 1.10 Å and 3 Sn at 2.22 and 2.27 (×2) Å. One H lies 0.41 Å outwards from a site of Se, with 1 C at 1.10 Å."}, {"method": "r²SCAN+rVV10, roughly, in the small cell", "above_the_lowest_eV": 0.62, "net_spin_μB": 1, "structure": "One C lies 0.39 Å inwards and 1.23 Å sideways from a site of Se, with 1 H at 1.09 Å, 1 Se at 1.96 Å and 2 Sn at 2.18 and 2.31 Å. From it, that site's other neighbours are 1 Sn at 3.95 Å. One H lies 0.42 Å outwards and 0.70 Å sideways from a site of Se, with 1 C at 1.09 Å. Of the host's atoms, these have drawn apart: Se–Sn from 2.71 to 3.44 Å. The sheet bends by 0.2 Å across the cell."}], "run_times": ["r²SCAN+rVV10 single point in our DFT code (36 atoms): 18 s on 4 vCPUs (AMD EPYC).", "r²SCAN+rVV10 rough relaxations of the search, up to eight in turn, in our DFT code, 15 runs (37 atoms): 55 to 919 s each on 4 vCPUs (AMD EPYC 9755).", "relaxations with a learned potential, and not DFT (37 atoms): 5 s on one shared H100.", "relaxations with the learned potential PET-MAD, and not DFT (37 atoms): 66 s on 16 vCPUs (Intel Xeon).", "r²SCAN+rVV10 single point in our DFT code, 6 runs (108 to 109 atoms): 64 to 319 s each on 16 vCPUs (AMD EPYC, AMD EPYC 9755, Intel Xeon 6975P-C).", "r²SCAN+rVV10 relaxation in our DFT code, 8 runs (109 atoms): 240 to 884 s each on 16 vCPUs (AMD EPYC 9755, Intel Xeon 6975P-C, Intel Xeon Platinum 8488C).", "HSE06 single point in our DFT code (108 atoms): 17 s on one H200.", "HSE06 relaxation in our DFT code, 9 runs (109 atoms): 18 to 51 s each on one H100.", "HSE06 search for a lower electronic state in our DFT code, 5 runs (109 atoms): 53 to 63 s each on one H100.", "r²SCAN+rVV10 search for a lower electronic state in our DFT code, 3 runs (109 atoms): 414 to 669 s each on 16 vCPUs (Intel Xeon 6975P-C).", "screened hybrid single point in our DFT code (108 atoms): 58 s on one H200.", "screened hybrid single point with a search for a lower electronic state in our DFT code, 4 runs (109 atoms): 81 to 208 s each on one H100.", "rev-vdW-DF2 single point in our DFT code (108 atoms): 41 s on 16 vCPUs (AMD EPYC).", "rev-vdW-DF2 relaxation with a search for a lower electronic state in our DFT code, 4 runs (109 atoms): 207 to 634 s each on 16 vCPUs (AMD EPYC 9755, Intel Xeon 6975P-C).", "r²SCAN+rVV10 spin–orbit single point in our DFT code (108 atoms): 20 s on one H200.", "r²SCAN+rVV10 spin–orbit single point with a search for a lower electronic state in our DFT code, 4 runs (109 atoms): 18 to 49 s each on one H100.", "r²SCAN+rVV10 search for a lower electronic state in our DFT code, in which at least one calculation stopped for want of memory (109 atoms): 380 s on 16 vCPUs (Intel Xeon 6975P-C).", "r²SCAN+rVV10 search for a lower electronic state in our DFT code (109 atoms): 16 s on one H100."]}